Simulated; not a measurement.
{"material": "amorphous SiO₂/largely crystalline HfO₂ with an oxide layer of 50% Sm and 50% Sr", "family": "dipole layers between amorphous silica and largely crystalline hafnia", "design": {"dopant": "Sm", "codopant": "Sr", "share": 50}, "added_cations_1e14_per_cm2": {"Sm": 3.63, "Sr": 3.63}, "method": "Learned potentials made this structure. NEP89 quenched the two films, and PET-MAD relaxed them, and then, with every mass set to 25 u, melted the middle of the stack at 5000 K, held it at 3200 K for 4.5 ps, cooled it to 1400 K in 9 ps and then to 100 K, and relaxed it. r²SCAN in our DFT code at 500 eV (PAW, Γ point, dipole correction) then relaxed it for up to 12 steps, towards 0.12 eV/Å. Atoms tagged 0 stayed where the potentials put them, and those tagged 2 moved as one body. The undoped stacks' and crystalline oxides' values were calculated beforehand in our DFT code, with the same PAW files. A threshold shift is the vacuum step of a blank, which is the same stack with a layer of HfO₂, less this stack's. The learned potential is poor for open 4f shells, so it melted Y in place of Sm, and only the DFT relaxation tells the two apart. There Sm is trivalent, with its 4f electrons held in the core, so their levels are left out of the gap.", "check_against_measurements": "This method missed its check: for six elements, differences between mean shifts were 0.32 V off, where 0.25 was allowed and predicting no change gives 0.44. That supports a large change's direction, and not its size. The other quantities are unchecked. No measured shift was compared for Sm. Measured with Sr alone, in other stacks: the most negative of five caps of unknown dose (Kirsch et al., Applied Physics Letters, 2008), whose shifts were 0.25 to 0.6 V in size (Sivasubramani et al., VLSI Symposium 2007).", "limits": "There is no silicon channel, gate metal or fixed charge, and the layer was put at the interface by hand. The potentials have no explicit long-range electrostatics. PET-MAD's energies favour large dipoles more than r²SCAN's do, so it probably exaggerates differences between layers. The slab's free faces can set its gap. The melt's height is fixed by an assumed volume for each oxide, which the added thickness mostly repeats.", "note": "This is one small glass. Its step scatters from glass to glass by 0.6 to 1.2 V, depending on the layer, so only the mean of many is a prediction. A state's shares are as our DFT code divides it among the atoms, and another division would give other shares.", "caution": "Some of these results are doubtful; see the notes after them.", "zero_of_the_shifts": "The blank only adds HfO₂ to HfO₂, which should shift nothing, yet its vacuum step lies 0.26 ± 0.05 V from that of the stack with no layer, for an unknown cause. So the zero of these shifts is unsure by about that much, and those from the blank were mostly more negative than the measured ones.", "threshold_shift_of_all_cells_V": {"mean": -0.923, "standard_error": 0.067, "cells": 128, "mean_from_the_stack_with_no_layer": -0.659}, "r2SCAN": {"vacuum_step_hafnia_less_silica_eV": -0.258, "slab_gap_eV": 3.839, "highest_filled_state_shares": {"Si": 0.01, "O": 0.95, "Hf": 0.01, "Sr": 0.0, "Sm": 0.02}, "lowest_empty_state_shares": {"Si": 0.23, "O": 0.64, "Hf": 0.0, "Sr": 0.12, "Sm": 0.0}, "threshold_shift_V": -1.526, "largest_force_left_eV_per_angstrom": 0.082, "dopants": {"Sm": {"effective_coordination_number": 5.04, "oxygen_bond_angstrom": 2.304, "share_of_its_oxygens_on_Si": 0.5, "share_of_its_oxygens_on_Hf": 0.44}, "Sr": {"effective_coordination_number": 4.38, "oxygen_bond_angstrom": 2.463, "share_of_its_oxygens_on_Si": 0.63, "share_of_its_oxygens_on_Hf": 0.47}}, "Si_O_Si_bridges": 42, "oxygens_on_one_Si": 12, "O_O_bonds": 0}, "structure_from_the_learned_potentials": {"cell_angstrom": [10.5, 10.5, 29.0], "elements": "Si Si Si O O Si O Si O O O O O Si O Si O Si O O O Si O O Si O O O O O Si Si Si O Si Si O Si O O O O Si O Si O O O O O Si Si O O O Si Si O O O Si O O Si O O O O O O O O O O Hf O Hf Hf Hf O O Hf O O O O O O Hf Hf O Hf Hf O O Hf Hf O O Hf Hf Hf O O O Hf O Hf O Hf Hf O O O O O Hf O O Hf O O O O O O O O O O Hf O O O O O Hf O O Hf O O O Hf O O O Sr O O O Sm O O Sm Sr O Sm Sr O Sr Sm", "tags": "011111111000010101011101111100100011001111100111110000000001000010010111211122221121122112212122121221212111221211121122111121211211222121222221111111111111111111", "positions_angstrom": [[6.223, 4.49, 6.414], [5.816, 4.196, 9.476], [7.762, 2.003, 10.704], [4.333, 4.626, 12.306], [8.891, 7.796, 12.928], [0.292, 4.376, 11.42], [0.998, 5.095, 8.752], [5.897, 6.338, 15.592], [1.958, 4.631, 11.156], [4.187, 0.811, 5.764], [7.568, 8.087, 5.866], [6.368, 3.982, 7.942], [7.666, 4.291, 5.666], [4.128, 5.917, 13.313], [9.73, 7.758, 7.347], [4.191, 1.002, 11.875], [4.166, 2.169, 7.958], [5.636, 0.6, 14.546], [9.373, 4.705, 7.601], [0.334, 3.56, 12.808], [3.776, 9.954, 12.179], [3.931, 8.499, 11.483], [4.89, 8.663, 6.219], [0.924, 10.422, 11.192], [9.246, 7.216, 11.511], [5.888, 5.79, 9.79], [7.893, 7.274, 10.531], [7.154, 0.427, 10.676], [3.679, 10.112, 8.057], [10.27, 10.38, 7.074], [7.559, 0.27, 9.082], [9.988, 9.17, 8.088], [6.169, 7.696, 6.674], [6.127, 0.39, 8.239], [6.447, 7.32, 9.838], [3.375, 3.826, 11.265], [9.416, 6.224, 5.317], [9.2, 7.764, 5.812], [8.531, 2.243, 12.06], [4.18, 4.0, 9.824], [5.233, 1.378, 13.057], [9.872, 5.692, 11.578], [1.1, 9.078, 10.378], [8.571, 9.499, 8.765], [10.389, 3.931, 8.613], [5.609, 6.062, 13.95], [8.364, 1.726, 9.146], [10.132, 3.497, 10.177], [2.608, 8.348, 10.503], [10.452, 7.998, 10.746], [9.216, 4.729, 5.971], [3.746, 9.859, 6.437], [6.428, 7.874, 8.298], [5.076, 3.48, 5.809], [2.205, 9.547, 5.897], [0.645, 10.102, 5.741], [0.906, 2.618, 6.072], [0.977, 9.071, 8.708], [0.717, 1.18, 5.269], [6.631, 3.225, 10.491], [3.995, 2.358, 6.338], [5.842, 6.102, 6.376], [2.51, 2.918, 5.946], [4.596, 0.791, 8.72], [4.558, 0.924, 10.293], [0.59, 2.769, 7.692], [10.373, 3.712, 5.395], [5.284, 8.213, 10.605], [10.183, 8.895, 5.046], [2.901, 5.598, 14.272], [6.158, 9.606, 14.306], [3.775, 7.305, 12.539], [9.757, 4.536, 22.132], [9.411, 0.335, 14.302], [7.831, 4.53, 17.464], [4.592, 7.98, 19.408], [1.008, 0.4, 22.425], [6.257, 8.309, 23.522], [2.753, 3.062, 23.524], [6.257, 9.783, 22.133], [4.483, 0.67, 20.358], [9.973, 1.97, 19.794], [6.256, 1.81, 21.939], [1.059, 0.553, 20.247], [1.23, 3.099, 19.528], [4.505, 1.766, 23.897], [1.007, 1.771, 23.897], [8.102, 0.912, 20.209], [6.123, 1.709, 19.654], [9.756, 3.064, 23.524], [2.758, 9.786, 22.138], [9.558, 6.893, 19.719], [6.254, 3.061, 23.524], [9.504, 5.775, 18.056], [1.007, 7.019, 23.898], [9.76, 8.313, 23.526], [1.123, 9.872, 18.327], [2.757, 1.813, 21.939], [4.352, 2.975, 19.244], [4.506, 0.399, 22.424], [4.504, 5.647, 22.417], [8.242, 9.851, 18.601], [6.26, 7.059, 21.935], [4.484, 5.65, 20.391], [8.002, 1.766, 23.895], [2.467, 1.293, 16.06], [6.38, 0.204, 18.439], [2.828, 1.826, 19.838], [8.008, 7.016, 23.891], [1.006, 5.652, 22.421], [6.149, 6.811, 19.82], [1.003, 4.213, 23.951], [9.293, 3.381, 18.58], [3.438, 3.163, 16.351], [1.413, 9.992, 16.369], [4.505, 4.207, 23.945], [0.639, 4.362, 17.879], [0.936, 6.078, 20.145], [9.763, 1.815, 21.94], [2.757, 8.311, 23.524], [2.206, 8.2, 18.378], [1.678, 1.706, 14.299], [6.158, 5.622, 18.258], [9.876, 0.716, 18.21], [8.005, 4.208, 23.946], [7.996, 5.769, 20.373], [9.759, 9.785, 22.137], [10.065, 8.744, 19.052], [8.283, 9.804, 16.668], [6.256, 4.533, 22.132], [2.92, 6.763, 19.666], [7.654, 8.099, 19.332], [4.508, 7.014, 23.891], [2.755, 7.062, 21.937], [9.767, 7.065, 21.938], [2.744, 0.728, 18.16], [8.005, 5.648, 22.42], [7.37, 6.945, 15.74], [2.754, 4.535, 22.136], [8.006, 0.397, 22.424], [4.509, 9.456, 23.949], [8.005, 9.457, 23.95], [1.009, 9.461, 23.954], [4.581, 4.209, 17.64], [2.882, 5.332, 18.176], [6.617, 3.06, 18.202], [3.157, 2.297, 11.781], [4.696, 9.342, 17.434], [5.936, 4.712, 16.038], [8.519, 3.643, 15.857], [0.792, 2.716, 16.645], [1.527, 3.933, 14.753], [6.774, 1.568, 15.153], [0.891, 5.357, 16.198], [8.956, 1.433, 16.075], [2.744, 6.27, 9.013], [4.656, 7.162, 16.199], [0.055, 1.248, 12.767], [6.98, 3.616, 13.917], [4.26, 0.51, 15.468], [2.243, 7.255, 16.044], [8.102, 8.84, 14.662]]}, "structure_after_r2SCAN": {"cell_angstrom": [10.5, 10.5, 29.0], "elements": "Si Si Si O O Si O Si O O O O O Si O Si O Si O O O Si O O Si O O O O O Si Si Si O Si Si O Si O O O O Si O Si O O O O O Si Si O O O Si Si O O O Si O O Si O O O O O O O O O O Hf O Hf Hf Hf O O Hf O O O O O O Hf Hf O Hf Hf O O Hf Hf O O Hf Hf Hf O O O Hf O Hf O Hf Hf O O O O O Hf O O Hf O O O O O O O O O O Hf O O O O O Hf O O Hf O O O Hf O O O Sr O O O Sm O O Sm Sr O Sm Sr O Sr Sm", "tags": "011111111000010101011101111100100011001111100111110000000001000010010111211122221121122112212122121221212111221211121122111121211211222121222221111111111111111111", "positions_angstrom": [[6.223, 4.49, 6.414], [5.802, 4.196, 9.47], [7.717, 1.992, 10.695], [4.341, 4.564, 12.291], [9.007, 7.641, 12.909], [0.299, 4.312, 11.376], [0.98, 5.097, 8.77], [5.825, 6.195, 15.604], [1.962, 4.598, 11.132], [4.187, 0.811, 5.764], [7.568, 8.087, 5.866], [6.368, 3.982, 7.942], [7.666, 4.291, 5.666], [4.144, 5.879, 13.275], [9.73, 7.758, 7.347], [4.134, 0.961, 11.864], [4.166, 2.169, 7.958], [5.545, 0.444, 14.504], [9.373, 4.705, 7.601], [0.323, 3.51, 12.76], [3.732, 9.908, 12.146], [3.957, 8.468, 11.447], [4.89, 8.663, 6.219], [0.999, 10.38, 11.128], [9.294, 7.144, 11.454], [5.89, 5.787, 9.79], [7.926, 7.263, 10.502], [7.149, 0.402, 10.676], [3.679, 10.112, 8.057], [10.27, 10.38, 7.074], [7.552, 0.262, 9.084], [9.988, 9.17, 8.088], [6.169, 7.696, 6.674], [6.127, 0.39, 8.239], [6.471, 7.312, 9.835], [3.371, 3.788, 11.25], [9.416, 6.224, 5.317], [9.2, 7.764, 5.812], [8.449, 2.262, 12.059], [4.168, 3.998, 9.804], [5.148, 1.328, 13.066], [9.868, 5.616, 11.439], [1.147, 9.024, 10.35], [8.571, 9.499, 8.765], [10.389, 3.931, 8.613], [5.61, 6.041, 13.924], [8.335, 1.724, 9.142], [10.156, 3.41, 10.144], [2.656, 8.303, 10.439], [10.5, 7.949, 10.72], [9.216, 4.729, 5.971], [3.746, 9.859, 6.437], [6.428, 7.874, 8.298], [5.076, 3.48, 5.809], [2.205, 9.547, 5.897], [0.645, 10.102, 5.741], [0.906, 2.618, 6.072], [0.977, 9.071, 8.708], [0.717, 1.18, 5.269], [6.585, 3.201, 10.471], [3.995, 2.358, 6.338], [5.842, 6.102, 6.376], [2.51, 2.918, 5.946], [4.596, 0.791, 8.72], [4.552, 0.909, 10.291], [0.59, 2.769, 7.692], [10.373, 3.712, 5.395], [5.332, 8.227, 10.595], [10.183, 8.895, 5.046], [2.903, 5.59, 14.218], [6.049, 9.474, 14.129], [3.794, 7.226, 12.437], [9.701, 4.25, 22.048], [9.33, 0.186, 14.263], [7.788, 4.378, 17.432], [4.526, 7.749, 19.409], [0.952, 0.115, 22.341], [6.201, 8.024, 23.438], [2.697, 2.777, 23.44], [6.201, 9.497, 22.049], [4.43, 0.413, 20.27], [9.932, 1.762, 19.729], [6.2, 1.525, 21.856], [1.012, 0.302, 20.174], [1.182, 2.862, 19.494], [4.449, 1.48, 23.813], [0.951, 1.485, 23.814], [8.053, 0.68, 20.144], [6.063, 1.491, 19.593], [9.701, 2.779, 23.441], [2.702, 9.5, 22.055], [9.481, 6.672, 19.664], [6.198, 2.776, 23.44], [9.453, 5.586, 17.997], [0.951, 6.733, 23.814], [9.704, 8.028, 23.442], [1.055, 9.643, 18.282], [2.701, 1.528, 21.855], [4.303, 2.717, 19.18], [4.45, 0.114, 22.34], [4.448, 5.362, 22.334], [8.192, 9.631, 18.585], [6.204, 6.774, 21.851], [4.44, 5.383, 20.302], [7.947, 1.481, 23.812], [2.394, 1.108, 16.024], [6.337, 0.005, 18.382], [2.778, 1.592, 19.777], [7.952, 6.731, 23.807], [0.95, 5.367, 22.338], [6.09, 6.579, 19.757], [0.947, 3.928, 23.867], [9.252, 3.166, 18.495], [3.421, 2.944, 16.288], [1.328, 9.789, 16.32], [4.449, 3.922, 23.862], [0.623, 4.228, 17.888], [0.867, 5.794, 20.027], [9.707, 1.53, 21.857], [2.702, 8.026, 23.44], [2.161, 7.985, 18.336], [1.645, 1.534, 14.253], [6.088, 5.44, 18.158], [9.837, 0.495, 18.174], [7.949, 3.923, 23.863], [7.928, 5.495, 20.279], [9.703, 9.5, 22.054], [10.008, 8.514, 19.005], [8.217, 9.599, 16.664], [6.2, 4.247, 22.048], [2.87, 6.512, 19.604], [7.604, 7.875, 19.32], [4.452, 6.729, 23.807], [2.7, 6.777, 21.854], [9.711, 6.779, 21.854], [2.681, 0.504, 18.094], [7.95, 5.362, 22.336], [7.325, 6.715, 15.806], [2.698, 4.25, 22.052], [7.95, 0.112, 22.341], [4.453, 9.17, 23.865], [7.949, 9.172, 23.866], [0.953, 9.176, 23.87], [4.547, 3.976, 17.597], [2.839, 5.066, 18.15], [6.564, 2.877, 18.141], [3.114, 2.265, 11.743], [4.576, 9.19, 17.506], [5.769, 4.553, 15.944], [8.424, 3.554, 15.787], [0.791, 2.569, 16.629], [1.557, 3.827, 14.728], [6.682, 1.381, 15.146], [0.902, 5.258, 16.235], [8.906, 1.311, 16.101], [2.778, 6.199, 9.071], [4.605, 7.07, 16.183], [-0.005, 1.14, 12.713], [6.85, 3.45, 13.918], [4.18, 0.304, 15.424], [2.173, 7.218, 15.932], [8.019, 8.664, 14.622]]}, "notes_on_the_results": {"known_limit": "Where our DFT code holds a lanthanide's 4f shell in the core, it uses pslibrary's PAW files with an added f projector. That projector was set by agreement with VASP, so a repeat in VASP isn't wholly independent. "}, "run_times": ["melt and quench of 2 cells with the learned potential PET-MAD, 64 runs (162 atoms): 2,085 to 5,682 s each on 4 vCPUs (AMD EPYC, Intel Xeon).", "r²SCAN relaxation in our DFT code, 128 runs (162 atoms): 158 to 825 s each on 16 vCPUs (AMD EPYC, Intel Xeon).", "HSE06 single point in our DFT code, 4 runs (162 atoms): 717 to 1,024 s each on 16 vCPUs (Intel Xeon)."]}